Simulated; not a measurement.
{"formula": "Mg2GeSe4", "space_group": "I-42m", "property": "relaxed structure and formation energy", "method": {"name": "r²SCAN+rVV10", "program": "dft", "known_error": "On layered crystals in our tests, it missed measured formation enthalpies by 0.08 eV per atom and volumes by 1.9% on average. Its competing phases and elements may have used any of our builds. Put on one zero, their energies agreed within 0.13 meV per atom in nine of ten, but about one magnetic run in fifty ended in another state."}, "notes": ["A learned potential took the relaxation's first steps, and DFT finished it. No distortion of lower symmetry was looked for, except any that an order of spins or orbitals brings, so the crystal may be unstable against one.", "The hull is built from a list of measured and predicted phases of these elements, in the same method. Most of those were relaxed by a learned potential and then loosely by DFT, which in a few left the potential's cell as it was.", "The formation energy is relative to hcp Mg, diamond Ge and trigonal Se.", "The gap in r²SCAN+rVV10 is typically 20 to 30% too narrow, by our tests."], "structure": {"cell": {"a": 6.433, "c": 8.882}, "sites": [["Mg", "4c", 0, 0.5, 0], ["Ge", "2a", 0, 0, 0], ["Se", "8i", 0.2207, 0.2207, 0.1411]], "relaxed_in": "r²SCAN+rVV10", "before_relaxation": {"source": "a calculated one from the Alexandria database", "space_group": "I-42m", "cell": {"a": 6.467, "c": 9.682}, "sites": [["Mg", "4c", 0, 0.5, 0], ["Ge", "2a", 0, 0, 0], ["Se", "8i", 0.2212, 0.2212, 0.1323]]}}, "values": {"formation_energy_eV_per_atom": -0.903, "energy_above_hull_meV_per_atom": 88, "cohesive_energy_eV_per_atom": 3.55, "band_gap_eV": 2.07, "gap_is_direct": false, "least_direct_gap_eV": 2.58, "density_g_per_cm3": 3.95, "volume_Å3_per_atom": 26.25, "magnetic_order": "none", "dimensions_of_bonding": 2, "is_polar": false, "nearest_neighbours_Å": {"Ge–Se": 2.37, "Mg–Se": 2.61}, "neighbours": {"Mg": "4 Se at 2.61 Å [MgSe₄ tetrahedron, angles 93 to 123°]", "Ge": "4 Se at 2.37 Å [GeSe₄ tetrahedron, angles 106 to 116°]", "Se": "1 Ge at 2.37 Å and 2 Mg at 2.61 Å"}, "shortest_distances_of_other_pairs_Å": {"Mg–Ge": 3.22}, "lowest_mixture_of_other_formulas": [{"formula": "MgSe", "space_group": "Fm-3m", "share_of_atoms": 0.571, "formation_energy_eV_per_atom": -1.473, "structure_is_from": "the Materials Project"}, {"formula": "GeSe2", "space_group": "I-42d", "share_of_atoms": 0.429, "formation_energy_eV_per_atom": -0.301, "structure_is_from": "the Materials Project"}], "energy_above_that_mixture_meV_per_atom": 68}, "measured": ["Measured on Mg2GeSe4 (orthorhombic, Pnma): band gap 2.02 eV (single crystal)."], "notes_on_the_results": {"notes": ["Through its 4 Se, Mg shares edges with 2 Ge, and corners with 4 Mg (Mg–Se–Mg 121°). Through its 4 Se, Ge shares edges with 4 Mg.", "The strongest bonds, judged by their lengths, form layers, and the shortest contact between those is Se–Se at 3.77 Å.", "The crystal lies 88 meV per atom above another structure of this formula, one from the Materials Project in space group Pnma. That structure has a formation energy of −0.992 eV per atom and 23.7 Å³ per atom, and is listed with 28 atoms in its primitive cell. On its own mesh of k-points, that structure's gap is 1.8 eV in r²SCAN+rVV10. The Materials Project or the COD lists a sample in that space group.", "No moments survive from a start with parallel spins.", "The band gap is indirect, from Γ to the zone-boundary point k = (0, 0, 1). The least direct gap lies at the zone-boundary point k = (0, 0, 1). Here k is in the reciprocal axes of the conventional cell."]}, "run_times": {"relaxation_and_ground_state": ["The learned potential PET-MAD, first guess at the structure, which DFT may not use (7 atoms): 14 s on 4 vCPUs (AMD EPYC).", "r²SCAN+rVV10 single point (7 atoms, 75 k-points, spin-polarised): 21 s on 4 vCPUs (Intel Xeon).", "r²SCAN+rVV10 relaxation, 2 runs (7 atoms): 20 s (192 k-points, 2 steps) and 21 s (75 k-points, 7 steps) on 4 vCPUs (Intel Xeon).", "r²SCAN+rVV10 single point with band energies, 2 runs (7 atoms, 75 k-points): 12 s (bands at 13 k-points) and 21 s (bands at 59 k-points) on 4 vCPUs (Intel Xeon).", "Together these used 7.3 vCPU-minutes."]}}